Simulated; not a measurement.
{"formula": "Rb3BiNp2O9", "space_group": "P-3m1", "property": "refractive index and optical absorption", "method": {"name": "r²SCAN by independent particles, moved to HSE06's gap, without excitons, local fields, phonons or spin–orbit coupling", "program": "dft", "known_error": "We have no test on magnets, and in our tests on 54 other crystals with direct gaps over 1.2 eV, it missed the refractive index measured below the gap by 3% on average."}, "notes": ["In a magnet one shift for all transitions is crude, and those within an ion's own shell, which colour many such crystals, are missing. With Bi and Np, spin–orbit coupling could lower the edge by anything from almost nothing to about 1.2 eV, and no value from this spectrum is corrected for that. If p, d or f levels of Bi and Np form a band edge, spin–orbit coupling mixes them, which can brighten a weak or forbidden transition, though not one that parity forbids, and can shrink the spread between polarisations. r²SCAN misplaces the f levels of Np, so the transitions from or to them are unreliable.", "Spin–orbit coupling, which is left out, splits a partly filled f shell, and may change the gap and this spectrum markedly.", "The onsets share the error of HSE06's gap. We have no test on such magnets, and in our tests on four magnetic dioxides of actinides HSE06 missed the measured gap by 0.3 eV on average.", "The remaining notes are on the crystal's structure and ground state.", "A partly filled 5f shell has several states in r²SCAN, and a calculation can end in one that is up to 0.1 eV per atom above the lowest, with another gap and another ranking of the magnetic orders.", "The ground state's moments on neptunium are the spins alone, without the orbital moments that spin–orbit coupling brings. The real moments on neptunium, and their order, may be quite different, or they may vanish.", "r²SCAN puts the filled 5f levels of neptunium too high and the empty ones too low, so the real gap may be much wider than r²SCAN's, as it was by 1.5 to 2 eV in our tests of three dioxides.", "With spin–orbit coupling a gap in r²SCAN is usually too narrow, so it needn't be nearer the real one than the gap without.", "r²SCAN can choose the wrong magnetic order, or give one to a crystal that really has none."], "values": {"refractive_index_at_long_wavelengths": 2.34, "electronic_permittivity": 5.45, "refractive_index_at_589_nm": 2.52, "refractive_index_at_589_nm_by_polarisation": {"across c": 2.51, "along c": 2.53}, "birefringence_at_long_wavelengths": 0.01, "birefringence_at_589_nm": 0.015, "abbe_number": 7.9, "onset_of_direct_absorption_at_1_per_μm_eV": 2.88, "onset_above_band_gap_eV": 0.21, "onset_of_direct_absorption_at_10_per_μm_eV": 3.13, "direct_absorption_at_589_nm_per_μm": 0, "efficiency_of_an_ideal_solar_cell_0.5_μm_thick_by_direct_absorption_percent": 5.8}, "structure": {"cell": {"a": 6.126, "c": 7.523}, "sites": [["Rb", "1a", 0, 0, 0], ["Rb", "2d", "1/3", "2/3", 0.339], ["Bi", "1b", 0, 0, 0.5], ["Np", "2d", "1/3", "2/3", 0.838], ["O", "3e", 0.5, 0, 0], ["O", "6i", 0.1781, 0.8219, 0.6836]], "relaxed_in": "r²SCAN", "starting_structure": "a calculated one from the Alexandria database"}, "ground_state": {"method": "r²SCAN", "program": "dft", "energy_above_hull_meV_per_atom": 16, "magnetic_order": "antiferromagnetic"}, "notes_on_the_results": {"notes": ["Every transition is moved up by 0.95 eV, which makes the least direct gap 2.78 eV, as in HSE06. The band gap in HSE06 is 2.68 eV, and without phonons nothing is absorbed between the two.", "The transition across r²SCAN's least direct gap, at A, is weak: its Kane energy 2|p|²/m is 0.13 eV, as a mean over polarisations (0.20 across c and 0.00 along c). That is summed over the 2 transitions within about 0.03 eV of the lowest. The first transition at that point whose mean Kane energy is 1 eV or more lies 2.51 eV higher.", "Some polarisation reaches 1 per μm at 2.83 eV, and at 2.98 eV all of them do, a spread of 0.15 eV. By axis, it is first reached at 2.83 eV across c and 2.98 eV along c.", "Up to 10 eV, the mean ε₂, smoothed by 0.1 eV, has peaks of 6.9 at 3.9 eV, 7.3 at 4.7 eV, 5.4 at 6.3 eV and 2.3 at 9.2 eV.", "Sunlight (AM1.5G) offers 4.2 mA/cm² above the band gap of 2.68 eV, of which a film 500 nm thick on a mirror, with no reflection at its front, absorbs 2.7 by direct transitions. With only the radiative loss of a perfect absorber with that gap, a film's efficiency would be 5.8%."]}, "run_times": {"this_property": ["HSE06 single point with band energies, 2 runs (15 atoms, 36 k-points, bands at 4 k-points, spin-polarised): 91 s to 2.6 min each on 16 vCPUs.", "PBEsol+U single point, 2 runs (15 atoms, 18 k-points, spin-polarised): 16 to 22 s each on 4 vCPUs (Intel Xeon).", "PBEsol+U search for the lowest filling of the orbitals (15 atoms, 18 k-points, spin-polarised, light settings): 10 s on 4 vCPUs (Intel Xeon).", "r²SCAN single point with independent-particle optics, 2 runs (15 atoms, 144 k-points, spin-polarised): 1.7 min (1 k-point for the optics, 47 empty bands) and 77 min (75 empty bands, k·p interpolation between the k-points) on 4 vCPUs (Intel Xeon).", "Together these used 6.4 vCPU-hours."]}}